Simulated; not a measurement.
{"formula": "In2Se2S", "space_group": "C2/m", "property": "effective masses", "method": {"name": "r²SCAN+rVV10 without spin–orbit coupling or phonons, as the bare bands' conductivity masses, averaged over each edge's carriers at 300 K", "program": "The DFT code and BoltzTraP2 26.3.1", "known_error": "In our tests against HSE06 with spin–orbit coupling, r²SCAN's mean masses were 8% off for the electrons of 12 semiconductors and 13% off for the holes of nine, which were mostly too light."}, "notes": ["The layers lie in the bc plane.", "A carrier's mass is the harmonic mean over directions.", "The distance to the next band is the least at one k-point, among the states within 0.1 eV of the edge.", "Coordinates of k are in the reciprocal axes of the conventional cell.", "The remaining notes are on the crystal's structure and ground state.", "The gap in r²SCAN+rVV10 is typically 20 to 30% too narrow, by our tests."], "caution": "The crystal's structure or ground state is in some doubt; see the notes after the results.", "structure": {"cell": {"a": 20.118, "b": 3.967, "c": 6.797, "beta": 88.14}, "sites": [["In", "4i", 0.1189, 0, 0.4444], ["In", "4i", 0.3357, 0, -0.0011], ["Se", "4i", 0.1009, 0, 0.8141], ["Se", "4i", 0.4396, 0, 0.7226], ["S", "4i", 0.2209, 0, 0.2099]], "relaxed_in": "r²SCAN+rVV10", "starting_structure": "a calculated one from the Alexandria database"}, "values": {"electron_mass_mₑ": 0.17, "electron_masses_by_direction_mₑ": {"along b": 0.15, "at 9° from the normal to the ab plane": 0.16, "at 9° from a": 0.2}, "electron_mass_within_layers_mₑ": 0.16, "electron_density_of_states_mass_mₑ": 0.16, "effective_density_of_conduction_states_at_300_K_per_cm3": 1.6e+18, "conduction_bottom_at": "Γ", "distance_to_the_next_conduction_band_eV": 0.23, "hole_mass_mₑ": 0.83, "hole_masses_by_direction_mₑ": {"at 13° from the normal to the bc plane": 0.45, "along b": 1.1, "at 13° from c": 2.0}, "hole_mass_within_layers_mₑ": 1.4, "hole_density_of_states_mass_mₑ": 3.4, "effective_density_of_valence_states_at_300_K_per_cm3": 1.6e+20, "valence_top_at": "near k = (0.5, 0.2, −0.19)", "distance_to_the_next_valence_band_eV": 0.09}, "ground_state": {"method": "r²SCAN+rVV10", "program": "dft", "energy_above_hull_meV_per_atom": 45, "magnetic_order": "none"}, "notes_on_the_results": {"notes": ["The remaining notes are on the crystal's structure and ground state.", "The crystal's relaxation moved far from the starting structure."]}, "run_times": {"this_property": ["r²SCAN+rVV10 single point with band energies, 5 runs (10 atoms, 36 k-points): from 9 s (bands at 64 k-points) to 14 s (bands at 320 k-points) on 16 vCPUs (AMD EPYC), summing to 60 s.", "r²SCAN+rVV10 single point with band energies (10 atoms, 36 k-points, bands at 1 k-point): 7 s on 4 vCPUs (AMD EPYC).", "BoltzTraP2, band interpolation and Boltzmann transport (10 atoms, 7 bands, 577 irreducible k-points): 10 s on 4 vCPUs (AMD EPYC).", "Together these used 17 vCPU-minutes."]}}